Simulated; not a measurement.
{"material": "Ir₂P on 3C-SiC(001)", "family": "contacts to silicon carbide", "design": {"semiconductor": "3C-SiC", "face": "(001)", "contact": "Ir2P"}, "name": "Ir₂P on 3C-SiC(001)", "semiconductor": "3C-SiC", "semiconductor_face": "(001)", "contact": "Ir2P", "contact_structure": "relaxed from COD 1539075", "contact_space_group": "Fm-3m", "spin": "none, so any magnetic order is left out", "terminating_element": null, "segregated_element": null, "method": "Periodic cells of alternating semiconductor and contact, each with two interfaces and its own orientation of the contact, which takes the strain. The learned potential PET-MAD chose each cell's endings and arrangement. Our DFT code then relaxed all but the semiconductor's middle in r²SCAN (PAW, 480 eV). A barrier joins r²SCAN's Fermi level to the bulk's HSE06 band edges through the electrostatic potential in that middle, with spin–orbit coupling in the valence edge. It and the interface energy are means of the cell's two interfaces. The interface energy is against the bulk semiconductor and the strained contact, whose strain energy is the learned potential's, at the chemical potentials given, which are in the middle of any range that is left free, and against the pure element for any added atoms. That with no reservoir has each cell at the potentials that favour it least, of those that the two crystals allow. A relaxation has settled once its forces are under 0.12 eV/Å and the next step promises under 0.03 eV, or once they are under 0.35 eV/Å and two steps have gained under 0.03 eV.", "check_against_measurements": {"summary": "This method failed its comparison with measurements on such contacts. Against 8 published barriers of cleanly laid or reacted contacts on bare 6H-SiC, it was 0.39 eV off (root mean square), and 0.18 eV too high on average. Seven more, on oxygen-covered 3C-SiC, were 0.71 eV too low. Over all 15, the difference between two contacts was 0.51 eV off, which is worse than the 0.41 eV of predicting none, and had the right sign in only 12 of 23 pairs that differ by 0.2 eV or more. Most compounds, and interface energies, are unchecked. The calculated gaps are 0.11 to 0.14 eV under the measured ones in Hara's thesis (Kyoto University). So these values are this method's, and aren't known to be a real contact's.", "properties": {}}, "notes": ["with one cell, the barrier is that of the arrangement found, and another search could give a different one", "every interface is clean and at 0 K; the search lets the outer 3 to 4 Å of each crystal mix, which for a reactive metal can take up most or all of the contact, as that may be only 11 Å thick", "the search is short and can miss the lowest arrangement, and the barriers have no image lowering or band bending", "the k-mesh is shifted to leave out the zone's centre, so states at a band's very edge aren't sampled; a negative barrier means that the Fermi level lies in the band, and its size is rough", "VASP supplied the band edges' small steps from the k-mesh to the true extrema, and the spin–orbit shift"], "electron_barrier_eV": 0.9, "hole_barrier_eV": 1.32, "hse06_band_gap_eV": 2.22, "interface_energy_J_per_m2": 1.17, "interface_energy_with_no_reservoir_J_per_m2": 1.73, "values_are": "means over the cells", "cells_without_a_result": 0, "barrier_standard_error_eV": 0.27, "barrier_standard_error_is": "from the 0.27 eV by which such a contact's cells usually scatter", "chemical_potentials_against_the_elements_eV": {"Si": -0.36, "C": -0.36, "Ir": -0.36, "P": -0.71}, "cells": [{"contact_face": "(100)", "contact_strains_percent": [-0.7, -0.7], "area_angstrom2": 75.8, "formula": "C80Ir46P20Si89", "electron_barrier_eV": 0.9, "hole_barrier_eV": 1.32, "interface_energy_J_per_m2": 1.17, "rough_electron_barriers_at_the_semiconductors_upper_and_lower_faces_from_the_field_in_its_middle_eV": [0.97, 0.82], "k_mesh": [4, 4, 1], "largest_force_eV_per_angstrom": 0.102, "relaxation_settled": true, "thickest_mixed_layer_angstrom": 0.7, "contact_atoms": 66, "contact_atoms_over_3.6_angstrom_from_the_semiconductors": 40, "structure_from_the_learned_potential": {"lattice_angstrom": [[6.157, 6.157, 0.0], [-6.157, 6.157, 0.0], [-3.788, 1.418, 36.494]], "species": ["Ir", "Ir", "Ir", "Ir", "Ir", "Ir", "Ir", "Ir", "Ir", "Ir", "P", "P", "P", "P", "P", "Si", "Ir", "Ir", "Ir", "Ir", "Ir", "Ir", "Ir", "Ir", "Si", "Si", "Si", "Si", "Si", "Si", "Si", "Si", "C", "C", "C", "C", "C", "C", "C", "C", "Si", "Si", "Si", "Si", "Si", "Si", "Si", "Si", "C", "C", "C", "C", "C", "C", "C", "C", "Si", "Si", "Si", "Si", "Si", "Si", "Si", "Si", "C", "C", "C", "C", "C", "C", "C", "C", "Si", "Si", "Si", "Si", "Si", "Si", "Si", "Si", "C", "C", "C", "C", "C", "C", "C", "C", "Si", "Si", "Si", "Si", "Si", "Si", "Si", "Si", "C", "C", "C", "C", "C", "C", "C", "C", "Si", "Si", "Si", "Si", "Si", "Si", "Si", "Si", "C", "C", "C", "C", "C", "C", "C", "C", "Si", "Si", "Si", "Si", "Si", "Si", "Si", "Si", "C", "C", "C", "C", "C", "C", "C", "C", "Si", "Si", "Si", "Si", "Si", "Si", "Si", "Si", "C", "C", "C", "C", "C", "C", "C", "C", "Si", "Si", "Si", "Si", "Si", "Si", "Si", "Si", "C", "C", "C", "C", "C", "C", "C", "C", "Si", "Si", "Si", "Si", "Si", "Si", "Si", "Si", "C", "C", "C", "C", "C", "C", "C", "C", "Si", "Si", "Si", "Si", "Si", "Si", "Si", "Si", "Ir", "Ir", "Ir", "Ir", "Ir", "Ir", "Ir", "Ir", "P", "P", "P", "P", "P", "Ir", "Ir", "Ir", "Ir", "Ir", "Ir", "Ir", "Ir", "Ir", "Ir", "P", "P", "P", "P", "P", "Ir", "Ir", "Ir", "Ir", "Ir", "Ir", "Ir", "Ir", "Ir", "Ir", "P", "P", "P", "P", "P"], "cartesian_positions_angstrom": [[-1.554, 6.725, -17.267], [2.194, 5.651, -17.265], [4.578, 6.843, -17.23], [-0.278, 4.346, -17.253], [0.957, 1.895, -17.204], [-2.727, 9.249, -17.202], [-0.343, 10.44, -17.2], [-3.98, 5.561, -17.151], [0.969, 8.042, -17.128], [-2.746, 3.144, -17.021], [-5.948, 6.182, -16.106], [1.624, 3.859, -16.068], [-0.912, 8.362, -15.911], [2.869, 7.403, -15.669], [-3.053, 4.688, -15.148], [-0.434, 4.976, -14.979], [-1.91, 6.636, -14.418], [1.773, 5.766, -14.408], [1.693, 9.133, -14.398], [-1.57, 2.959, -14.376], [4.663, 6.21, -14.374], [-1.532, 9.649, -14.255], [-4.706, 6.115, -14.235], [1.516, 2.655, -14.217], [0.002, 6.214, -12.722], [0.048, 9.3, -12.608], [-0.07, 3.056, -12.552], [3.102, 9.211, -12.541], [3.14, 6.106, -12.525], [-3.073, 9.221, -12.528], [6.105, 6.172, -12.481], [-3.107, 6.217, -12.44], [0.011, 7.72, -11.524], [-0.026, 4.657, -11.524], [3.083, 7.68, -11.442], [-3.07, 4.61, -11.442], [0.01, 10.78, -11.412], [3.084, 4.599, -11.407], [-0.024, 1.553, -11.391], [-3.079, 7.726, -11.363], [1.53, 7.698, -10.383], [1.513, 4.634, -10.383], [-1.526, 4.627, -10.369], [-1.508, 7.706, -10.359], [-4.613, 4.62, -10.341], [-1.532, 10.764, -10.331], [4.604, 7.698, -10.324], [1.523, 1.559, -10.32], [1.526, 6.166, -9.282], [-1.526, 6.161, -9.273], [1.539, 9.231, -9.27], [-1.542, 3.093, -9.262], [1.521, 3.106, -9.262], [-4.615, 6.162, -9.255], [-1.525, 9.23, -9.252], [4.613, 6.153, -9.251], [3.075, 3.086, -8.177], [3.068, 6.157, -8.176], [-3.071, 6.163, -8.175], [-3.081, 3.084, -8.173], [0.002, 6.16, -8.172], [-0.001, 12.314, -8.164], [-0.006, 3.09, -8.165], [0.007, 9.235, -8.165], [-3.08, 7.702, -7.085], [3.076, 7.699, -7.085], [3.075, 4.621, -7.082], [-3.079, 4.624, -7.083], [-0.002, 1.544, -7.081], [0.003, 7.697, -7.078], [-0.002, 4.625, -7.076], [0.003, 10.776, -7.077], [-1.54, 7.699, -5.992], [4.616, 7.698, -5.992], [4.617, 4.619, -5.991], [-4.618, 7.698, -5.992], [1.538, 4.619, -5.988], [-4.616, 4.62, -5.988], [-1.541, 4.621, -5.989], [1.541, 7.697, -5.989], [-1.54, 3.08, -4.901], [-1.541, 6.16, -4.9], [-4.618, 6.16, -4.9], [1.539, 3.079, -4.9], [1.54, 6.159, -4.9], [1.54, 9.237, -4.9], [-1.54, 9.237, -4.901], [4.617, 6.158, -4.902], [0.0, 0.0, -3.81], [0.0, 3.079, -3.81], [-3.079, 3.079, -3.81], [-3.079, 6.157, -3.81], [3.079, 3.079, -3.81], [3.079, 6.157, -3.81], [0.0, 6.157, -3.81], [0.0, 9.236, -3.81], [0.0, 1.539, -2.721], [0.0, 4.618, -2.721], [-3.079, 4.618, -2.721], [-3.079, 7.696, -2.721], [3.079, 4.618, -2.721], [3.079, 7.696, -2.721], [0.0, 7.696, -2.721], [0.0, 10.775, -2.721], [1.539, 10.775, -1.633], [1.539, 1.539, -1.633], [4.618, 7.696, -1.633], [-1.539, 4.618, -1.633], [-1.539, 7.696, -1.633], [4.618, 4.618, -1.633], [1.539, 4.618, -1.633], [1.539, 7.696, -1.633], [-4.618, 6.157, -0.544], [1.539, 3.079, -0.544], [-1.539, 3.079, -0.544], [-1.539, 6.157, -0.544], [-1.539, 9.236, -0.544], [4.618, 6.157, -0.544], [1.539, 6.157, -0.544], [1.539, 9.236, -0.544], [-3.079, 3.079, 0.544], [-3.079, 6.157, 0.544], [0.0, 0.0, 0.544], [0.0, 3.079, 0.544], [0.0, 6.157, 0.544], [0.0, 9.236, 0.544], [3.079, 3.079, 0.544], [3.079, 6.157, 0.544], [-3.079, 4.618, 1.633], [-3.079, 7.696, 1.633], [0.0, 1.539, 1.633], [0.0, 4.618, 1.633], [0.0, 7.696, 1.633], [0.0, 10.775, 1.633], [3.079, 4.618, 1.633], [3.079, 7.696, 1.633], [4.618, 7.696, 2.721], [-1.539, 4.618, 2.721], [-4.618, 4.618, 2.721], [1.539, 1.539, 2.721], [1.539, 4.618, 2.721], [1.539, 7.696, 2.721], [-1.539, 7.696, 2.721], [4.618, 4.618, 2.721], [-1.539, 3.079, 3.81], [-1.539, 6.157, 3.81], [-4.618, 6.157, 3.81], [1.539, 3.079, 3.81], [1.539, 6.157, 3.81], [1.539, 9.236, 3.81], [-1.539, 9.236, 3.81], [4.618, 6.157, 3.81], [0.006, 0.0, 4.895], [0.001, 3.077, 4.909], [-3.077, 3.086, 4.906], [-3.073, 6.148, 4.899], [3.075, 3.068, 4.903], [3.071, 6.159, 4.892], [-0.003, 6.153, 4.903], [0.003, 9.238, 4.905], [3.058, 4.619, 5.975], [3.069, 7.698, 5.98], [-0.009, 7.692, 5.987], [-3.075, 7.672, 5.992], [0.01, 1.528, 5.994], [0.023, 10.789, 5.994], [-3.058, 4.627, 6.011], [-0.012, 4.617, 6.008], [4.608, 4.632, 7.027], [-1.546, 1.536, 7.056], [1.526, 7.701, 7.072], [-1.539, 7.666, 7.089], [-4.602, 7.658, 7.092], [1.523, 4.619, 7.09], [-4.584, 4.641, 7.108], [-1.532, 4.62, 7.142], [-1.563, 9.252, 8.072], [4.601, 6.155, 8.116], [1.541, 9.251, 8.15], [1.534, 3.035, 8.142], [1.519, 6.174, 8.161], [-1.552, 3.036, 8.18], [-4.564, 6.16, 8.264], [-1.507, 6.165, 8.263], [-0.051, 9.294, 9.162], [3.088, 3.119, 9.19], [3.072, 6.224, 9.227], [6.121, 6.106, 9.242], [0.007, 2.956, 9.261], [3.056, 9.169, 9.301], [0.057, 6.178, 9.418], [-2.98, 6.175, 9.475], [2.7, 4.699, 10.912], [-0.454, 10.745, 11.029], [0.199, 8.016, 11.072], [3.001, 7.629, 11.08], [0.056, 4.382, 11.077], [-0.21, 1.322, 11.126], [-2.978, 4.397, 11.165], [-2.492, 8.266, 11.174], [-4.279, 7.31, 11.953], [-1.421, 2.954, 12.158], [1.284, 10.013, 12.322], [0.166, 6.26, 12.463], [4.029, 5.136, 12.599], [-4.093, 5.763, 13.611], [4.505, 7.047, 13.7], [-1.653, 7.008, 13.667], [2.039, 5.751, 13.712], [-2.858, 9.414, 13.744], [0.832, 8.236, 13.755], [0.772, 2.071, 13.723], [-2.925, 3.33, 13.791], [-0.428, 4.477, 13.796], [-0.371, 10.696, 13.874], [2.672, 7.604, 15.158], [1.478, 3.891, 15.11], [0.237, 0.265, 15.125], [-1.03, 8.8, 15.132], [-2.247, 5.194, 15.094], [4.534, 6.992, 16.52], [3.308, 3.298, 16.547], [-4.088, 5.764, 16.441], [0.829, 8.219, 16.519], [-0.396, 4.524, 16.52], [-1.63, 6.989, 16.49], [-2.866, 3.304, 16.528], [2.084, 5.747, 16.508], [0.844, 2.075, 16.487], [-0.399, 10.692, 16.604], [0.235, 6.362, 17.858], [-1.005, 2.676, 17.888], [3.927, 5.145, 17.96], [-3.492, 7.603, 17.864], [1.448, 10.098, 17.897]]}, "structure_relaxed_in_r2scan": {"lattice_angstrom": [[6.157, 6.157, 0.0], [-6.157, 6.157, 0.0], [-3.723, 1.446, 36.572]], "species": ["Ir", "Ir", "Ir", "Ir", "Ir", "Ir", "Ir", "Ir", "Ir", "Ir", "P", "P", "P", "P", "P", "Si", "Ir", "Ir", "Ir", "Ir", "Ir", "Ir", "Ir", "Ir", "Si", "Si", "Si", "Si", "Si", "Si", "Si", "Si", "C", "C", "C", "C", "C", "C", "C", "C", "Si", "Si", "Si", "Si", "Si", "Si", "Si", "Si", "C", "C", "C", "C", "C", "C", "C", "C", "Si", "Si", "Si", "Si", "Si", "Si", "Si", "Si", "C", "C", "C", "C", "C", "C", "C", "C", "Si", "Si", "Si", "Si", "Si", "Si", "Si", "Si", "C", "C", "C", "C", "C", "C", "C", "C", "Si", "Si", "Si", "Si", "Si", "Si", "Si", "Si", "C", "C", "C", "C", "C", "C", "C", "C", "Si", "Si", "Si", "Si", "Si", "Si", "Si", "Si", "C", "C", "C", "C", "C", "C", "C", "C", "Si", "Si", "Si", "Si", "Si", "Si", "Si", "Si", "C", "C", "C", "C", "C", "C", "C", "C", "Si", "Si", "Si", "Si", "Si", "Si", "Si", "Si", "C", "C", "C", "C", "C", "C", "C", "C", "Si", "Si", "Si", "Si", "Si", "Si", "Si", "Si", "C", "C", "C", "C", "C", "C", "C", "C", "Si", "Si", "Si", "Si", "Si", "Si", "Si", "Si", "C", "C", "C", "C", "C", "C", "C", "C", "Si", "Si", "Si", "Si", "Si", "Si", "Si", "Si", "Ir", "Ir", "Ir", "Ir", "Ir", "Ir", "Ir", "Ir", "P", "P", "P", "P", "P", "Ir", "Ir", "Ir", "Ir", "Ir", "Ir", "Ir", "Ir", "Ir", "Ir", "P", "P", "P", "P", "P", "Ir", "Ir", "Ir", "Ir", "Ir", "Ir", "Ir", "Ir", "Ir", "Ir", "P", "P", "P", "P", "P"], "cartesian_positions_angstrom": [[-1.602, 6.74, -17.316], [2.119, 5.651, -17.272], [4.525, 6.854, -17.224], [-0.321, 4.34, -17.252], [0.913, 1.903, -17.218], [-2.777, 9.246, -17.248], [-0.414, 10.459, -17.179], [-4.047, 5.572, -17.18], [0.912, 8.075, -17.224], [-2.804, 3.153, -16.947], [-5.984, 6.212, -16.102], [1.611, 3.837, -16.097], [-0.96, 8.365, -15.961], [2.745, 7.37, -15.762], [-3.044, 4.688, -15.201], [-0.413, 4.869, -14.945], [-1.833, 6.592, -14.435], [1.724, 5.84, -14.379], [1.708, 9.103, -14.389], [-1.594, 2.943, -14.312], [4.637, 6.236, -14.389], [-1.469, 9.625, -14.26], [-4.657, 6.098, -14.269], [1.487, 2.679, -14.242], [0.005, 6.209, -12.668], [0.065, 9.278, -12.58], [-0.054, 3.046, -12.52], [3.09, 9.214, -12.499], [3.139, 6.115, -12.52], [-3.073, 9.217, -12.55], [6.113, 6.16, -12.501], [-3.09, 6.206, -12.459], [0.019, 7.714, -11.493], [-0.016, 4.645, -11.501], [3.084, 7.674, -11.424], [-3.068, 4.618, -11.437], [0.016, 10.777, -11.418], [3.092, 4.595, -11.42], [-0.018, 1.533, -11.391], [-3.075, 7.719, -11.382], [1.536, 7.69, -10.359], [1.527, 4.625, -10.375], [-1.524, 4.625, -10.359], [-1.515, 7.704, -10.353], [-4.611, 4.623, -10.337], [-1.529, 10.757, -10.335], [4.612, 7.69, -10.317], [1.532, 1.55, -10.322], [1.533, 6.156, -9.268], [-1.525, 6.16, -9.266], [1.543, 9.232, -9.262], [-1.539, 3.087, -9.256], [1.528, 3.095, -9.258], [-4.61, 6.159, -9.248], [-1.524, 9.229, -9.248], [4.618, 6.145, -9.247], [3.079, 3.082, -8.173], [3.074, 6.152, -8.17], [-3.069, 6.161, -8.169], [-3.077, 3.081, -8.168], [0.004, 6.156, -8.168], [0.003, 12.311, -8.162], [-0.002, 3.085, -8.164], [0.008, 9.234, -8.162], [-3.077, 7.7, -7.081], [3.08, 7.695, -7.082], [3.078, 4.617, -7.079], [-3.075, 4.62, -7.08], [0.001, 1.541, -7.079], [0.005, 7.694, -7.076], [0.0, 4.621, -7.074], [0.005, 10.773, -7.075], [-1.537, 7.698, -5.989], [4.618, 7.696, -5.99], [4.619, 4.618, -5.989], [-4.616, 7.697, -5.989], [1.54, 4.617, -5.987], [-4.614, 4.619, -5.987], [-1.539, 4.619, -5.987], [1.542, 7.696, -5.988], [-1.539, 3.078, -4.9], [-1.54, 6.158, -4.9], [-4.617, 6.158, -4.899], [1.54, 3.078, -4.899], [1.54, 6.157, -4.899], [1.541, 9.236, -4.9], [-1.539, 9.236, -4.9], [4.618, 6.157, -4.9], [0.0, 0.0, -3.81], [0.0, 3.079, -3.81], [-3.079, 3.079, -3.81], [-3.079, 6.157, -3.81], [3.079, 3.079, -3.81], [3.079, 6.157, -3.81], [0.0, 6.157, -3.81], [0.0, 9.236, -3.81], [0.0, 1.539, -2.721], [0.0, 4.618, -2.721], [-3.079, 4.618, -2.721], [-3.079, 7.696, -2.721], [3.079, 4.618, -2.721], [3.079, 7.696, -2.721], [0.0, 7.696, -2.721], [0.0, 10.775, -2.721], [1.539, 10.775, -1.633], [1.539, 1.539, -1.633], [4.618, 7.696, -1.633], [-1.539, 4.618, -1.633], [-1.539, 7.696, -1.633], [4.618, 4.618, -1.633], [1.539, 4.618, -1.633], [1.539, 7.696, -1.633], [-4.618, 6.157, -0.544], [1.539, 3.079, -0.544], [-1.539, 3.079, -0.544], [-1.539, 6.157, -0.544], [-1.539, 9.236, -0.544], [4.618, 6.157, -0.544], [1.539, 6.157, -0.544], [1.539, 9.236, -0.544], [-3.079, 3.079, 0.544], [-3.079, 6.157, 0.544], [0.0, 0.0, 0.544], [0.0, 3.079, 0.544], [0.0, 6.157, 0.544], [0.0, 9.236, 0.544], [3.079, 3.079, 0.544], [3.079, 6.157, 0.544], [-3.079, 4.618, 1.633], [-3.079, 7.696, 1.633], [0.0, 1.539, 1.633], [0.0, 4.618, 1.633], [0.0, 7.696, 1.633], [0.0, 10.775, 1.633], [3.079, 4.618, 1.633], [3.079, 7.696, 1.633], [4.618, 7.696, 2.721], [-1.539, 4.618, 2.721], [-4.618, 4.618, 2.721], [1.539, 1.539, 2.721], [1.539, 4.618, 2.721], [1.539, 7.696, 2.721], [-1.539, 7.696, 2.721], [4.618, 4.618, 2.721], [-1.539, 3.079, 3.81], [-1.539, 6.157, 3.81], [-4.618, 6.157, 3.81], [1.539, 3.079, 3.81], [1.539, 6.157, 3.81], [1.539, 9.236, 3.81], [-1.539, 9.236, 3.81], [4.618, 6.157, 3.81], [0.003, -0.002, 4.894], [0.004, 3.075, 4.903], [-3.078, 3.082, 4.9], [-3.074, 6.152, 4.898], [3.076, 3.073, 4.902], [3.071, 6.157, 4.895], [-0.001, 6.152, 4.904], [-0.001, 9.236, 4.9], [3.059, 4.619, 5.982], [3.066, 7.697, 5.978], [-0.01, 7.694, 5.986], [-3.072, 7.68, 5.988], [0.009, 1.529, 5.986], [0.009, 10.782, 5.986], [-3.064, 4.622, 5.996], [0.001, 4.609, 5.998], [4.602, 4.623, 7.04], [-1.546, 1.535, 7.046], [1.521, 7.7, 7.07], [-1.54, 7.677, 7.092], [-4.599, 7.672, 7.08], [1.529, 4.617, 7.1], [-4.6, 4.627, 7.08], [-1.525, 4.612, 7.105], [-1.557, 9.254, 8.118], [4.597, 6.157, 8.122], [1.535, 9.249, 8.148], [1.554, 3.038, 8.163], [1.51, 6.18, 8.176], [-1.542, 3.041, 8.161], [-4.589, 6.148, 8.208], [-1.504, 6.143, 8.215], [-0.04, 9.327, 9.198], [3.098, 3.076, 9.277], [3.064, 6.207, 9.223], [6.13, 6.145, 9.217], [0.018, 2.985, 9.238], [3.064, 9.167, 9.258], [0.018, 6.199, 9.41], [-3.026, 6.106, 9.35], [2.694, 4.719, 10.953], [-0.279, 10.847, 11.05], [0.182, 8.067, 11.13], [3.004, 7.641, 11.055], [0.0, 4.406, 11.072], [-0.229, 1.408, 11.094], [-3.024, 4.384, 11.12], [-2.471, 7.73, 10.972], [-4.334, 7.357, 11.964], [-1.396, 2.964, 12.274], [1.324, 10.054, 12.453], [0.177, 6.272, 12.461], [4.077, 5.148, 12.581], [-4.108, 5.825, 13.645], [4.476, 7.089, 13.679], [-1.63, 7.027, 13.712], [2.054, 5.76, 13.681], [-2.867, 9.417, 13.721], [0.834, 8.25, 13.785], [0.768, 2.09, 13.749], [-2.931, 3.398, 13.838], [-0.414, 4.505, 13.812], [-0.389, 10.728, 13.929], [2.673, 7.612, 15.182], [1.488, 3.935, 15.116], [0.238, 0.286, 15.175], [-1.03, 8.821, 15.169], [-2.245, 5.232, 15.149], [4.549, 7.023, 16.548], [3.31, 3.322, 16.534], [-4.106, 5.79, 16.499], [0.819, 8.241, 16.57], [-0.399, 4.56, 16.543], [-1.636, 7.014, 16.551], [-2.881, 3.32, 16.571], [2.084, 5.779, 16.547], [0.844, 2.115, 16.505], [-0.408, 10.715, 16.716], [0.241, 6.394, 17.923], [-0.998, 2.705, 17.923], [3.9, 5.211, 17.993], [-3.488, 7.636, 17.896], [1.459, 10.117, 17.97]]}}], "notes_on_the_results": {"notes": ["the search could add or remove atoms at the chemical potentials given, as if from a reservoir, and the interface energy includes what that gained; had the two crystals been their only source, with pure elements left over, the same cells would give 1.73 J/m², or less if those elements reacted in turn"]}, "run_times": ["structure search with the learned potential PET-MAD (235 atoms): 1,404 s on 16 vCPUs (AMD EPYC).", "r²SCAN relaxation in our DFT code (235 atoms): 541 s on 16 vCPUs (Intel Xeon).", "r²SCAN single point in our DFT code (235 atoms): 4,173 s on 16 vCPUs (Intel Xeon)."]}